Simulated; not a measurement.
{"formula": "TiV5W4", "space_group": "P4/mmm", "property": "electric field gradients and quadrupole couplings", "method": {"name": "r²SCAN", "program": "dft", "known_error": "In our tests on 74 crystals, none a known magnet or with a U, 83 quadrupole couplings lay typically 10% from the measured ones, but small ones can be far off, and in four salts with nearly degenerate d orbitals Fe's Mössbauer splittings were mostly 1.6 to 3 times too large."}, "notes": ["The gradients are for atoms at rest. Vzz is the tensor's principal value of largest size. A coupling is the size of eQVzz/h, for the isotope's tabulated quadrupole moment Q (Stone, IAEA, INDC(NDS)-0833, 2021). A site's number counts its element's sites in the structure's order.", "Spin–orbit coupling is left out, which can move the gradients at and beside W. In our tests it moved some heavy elements' by next to nothing, and Bi's in Bi₂Se₃ by over half.", "We haven't compared a gradient at W1 and W2 with measurement, so the known error doesn't cover it.", "The gradients are those of the magnetic state, whose order, uneven filling of the orbitals or slight distortion can give a site a gradient or an asymmetry that the structure's symmetry forbids. Where it makes a site's atoms differ, the largest is given. An NQR line leaves out the hyperfine field of that order, which would split it.", "The remaining notes are on the crystal's structure and ground state.", "r²SCAN can give a metal moments that are too large, or that the real one lacks, and can choose the wrong order."], "caution": "Some of these results are doubtful; see the notes after them.", "structure": {"cell": {"a": 3.075, "c": 15.488}, "sites": [["Ti", "1a", 0, 0, 0], ["V", "1d", 0.5, 0.5, 0.5], ["V", "2h", 0.5, 0.5, 0.1076], ["V", "2h", 0.5, 0.5, 0.3026], ["W", "2g", 0, 0, 0.2025], ["W", "2g", 0, 0, 0.4013]], "relaxed_in": "r²SCAN", "starting_structure": "a calculated one from the Alexandria database"}, "values": {"sites": {"Ti": {"Vzz_1e21_V_per_m2": -1.06, "asymmetry": 0.0, "isotope": "49Ti", "quadrupole_coupling_size_MHz": 6.34, "highest_NQR_line_MHz": 1.36}, "V1": {"Vzz_1e21_V_per_m2": -0.18, "asymmetry": 0.0, "Vzz_axis": "along c", "isotope": "51V", "quadrupole_coupling_size_MHz": 0.229, "highest_NQR_line_MHz": 0.049}, "V2": {"Vzz_1e21_V_per_m2": 1.04, "asymmetry": 0.0, "Vzz_axis": "along c", "isotope": "51V", "quadrupole_coupling_size_MHz": 1.31, "highest_NQR_line_MHz": 0.281}, "V3": {"Vzz_1e21_V_per_m2": -0.62, "asymmetry": 0.0, "Vzz_axis": "along c", "isotope": "51V", "quadrupole_coupling_size_MHz": 0.776, "highest_NQR_line_MHz": 0.166}, "W1": {"Vzz_1e21_V_per_m2": 2.06, "asymmetry": 0.0}, "W2": {"Vzz_1e21_V_per_m2": 0.75, "asymmetry": 0.0}}}, "ground_state": {"method": "r²SCAN", "program": "dft", "energy_above_hull_meV_per_atom": 31, "magnetic_order": "ferromagnetic", "kind_of_order_is_decided_in_this_method": false}, "notes_on_the_results": {"notes": ["At V1, a coarser mesh of k-points changes the gradient by 8%.", "By Löwdin's projections, V1's d orbitals hold 3.98 electrons, and dxy + dx²−y² − (dxz + dyz)/2 − dz² is −0.01, with z along the axis of Vzz; V2's d orbitals hold 3.99 electrons, and dxy + dx²−y² − (dxz + dyz)/2 − dz² is +0.01, with z along the axis of Vzz; V3's d orbitals hold 3.97 electrons, and dxy + dx²−y² − (dxz + dyz)/2 − dz² is 0.00, with z along the axis of Vzz. These counts move charge from anions to cations, so they compare only between sites with like neighbours, and to about 0.03 electron. A positive imbalance makes Vzz more positive, but uneven p orbitals, which aren't counted, often outweigh it.", "At Ti, W1 and W2, a coarser mesh of k-points may change the gradient by up to a quarter, or by 0.04 × 10²¹ V/m² where it is small.", "The remaining notes are on the crystal's structure and ground state.", "The magnetic order is undecided, since the lowest states are too close to rank with confidence."]}, "run_times": {"this_property": ["r²SCAN single point with electric field gradients, 2 runs (10 atoms, spin-polarised): 48 s (1,350 k-points) and 87 s (2,700 k-points) on 16 vCPUs (AMD EPYC).", "r²SCAN single point (10 atoms, 576 k-points, spin-polarised): 2.4 min on 4 vCPUs (AMD EPYC).", "Together these used 45 vCPU-minutes."]}}